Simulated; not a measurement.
{"material": "amorphous SiO₂/largely crystalline HfO₂ with an oxide layer of 75% Y and 25% Rb", "family": "dipole layers between amorphous silica and largely crystalline hafnia", "design": {"dopant": "Y", "codopant": "Rb", "share": 25}, "added_cations_1e14_per_cm2": {"Rb": 1.81, "Y": 5.44}, "method": "Learned potentials made this structure. NEP89 quenched the two films, and PET-MAD relaxed them, and then, with every mass set to 25 u, melted the middle of the stack at 5000 K, held it at 3200 K for 4.5 ps, cooled it to 1400 K in 9 ps and then to 100 K, and relaxed it. r²SCAN at 500 eV (PAW, Γ point, dipole correction) then relaxed it for up to 12 steps, towards 0.12 eV/Å. Atoms tagged 0 stayed where the potentials put them, and those tagged 2 moved as one body. The undoped stacks' and crystalline oxides' values were calculated beforehand in the DFT code, with the same PAW files. A threshold shift is the vacuum step of a blank, which is the same stack with a layer of HfO₂, less this stack's.", "check_against_measurements": "This method missed its check: for six elements, differences between mean shifts were 0.32 V off, where 0.25 was allowed and predicting no change gives 0.44. That supports a large change's direction, and not its size. The other quantities are unchecked. No measured shift was compared for Rb. Measured with Y alone, in other stacks: −0.14 V for 0.1 nm of its oxide, and −0.22 V for 0.7 nm (Zheng et al., IEEE Transactions on Electron Devices, 2022).", "limits": "There is no silicon channel, gate metal or fixed charge, and the layer was put at the interface by hand. The potentials have no explicit long-range electrostatics. PET-MAD's energies favour large dipoles more than r²SCAN's do, so it probably exaggerates differences between layers. The slab's free faces can set its gap. The melt's height is fixed by an assumed volume for each oxide, which the added thickness mostly repeats.", "note": "This is one small glass. Its step scatters from glass to glass by 0.6 to 1.2 V, depending on the layer, so only the mean of many is a prediction. A state's shares are as the DFT code divides it among the atoms, and another division would give other shares.", "zero_of_the_shifts": "The blank only adds HfO₂ to HfO₂, which should shift nothing, yet its vacuum step lies 0.26 ± 0.05 V from that of the stack with no layer, for an unknown cause. So the zero of these shifts is unsure by about that much, and those from the blank were mostly more negative than the measured ones.", "threshold_shift_of_all_cells_V": {"mean": -1.014, "standard_error": 0.09, "cells": 125, "mean_from_the_stack_with_no_layer": -0.749}, "r2SCAN": {"vacuum_step_hafnia_less_silica_eV": -0.29, "slab_gap_eV": 3.857, "highest_filled_state_shares": {"O": 0.95, "Si": 0.0, "Hf": 0.05, "Rb": 0.0, "Y": 0.0}, "lowest_empty_state_shares": {"O": 0.54, "Si": 0.06, "Hf": 0.13, "Rb": 0.05, "Y": 0.22}, "threshold_shift_V": -0.708, "largest_force_left_eV_per_angstrom": 0.05, "dopants": {"Rb": {"effective_coordination_number": 6.53, "oxygen_bond_angstrom": 2.887, "share_of_its_oxygens_on_Si": 0.75, "share_of_its_oxygens_on_Hf": 0.5}, "Y": {"effective_coordination_number": 5.11, "oxygen_bond_angstrom": 2.253, "share_of_its_oxygens_on_Si": 0.48, "share_of_its_oxygens_on_Hf": 0.64}}, "Si_O_Si_bridges": 41, "oxygens_on_one_Si": 14, "O_O_bonds": 0}, "structure_from_the_learned_potentials": {"cell_angstrom": [10.5, 10.5, 30.0], "elements": "O O Si Si Si Si O Si O O O Si O O O O O O O O Si Si Si Si O O O O O O O Si O O O O O O Si O Si O O O Si Si Si Si O O Si Si Si O O O Si O O O O O O Si Si Si O O O O O O Hf O O O Hf O Hf O O Hf Hf O Hf O O O O Hf O Hf Hf O O O O O O O O O O O O O O O O Hf O O Hf Hf O Hf O O O O Hf Hf Hf O Hf Hf Hf Hf O O O O O O Hf O O O O Hf Hf O O Hf Rb O Y Rb O Y Y O O O Y O O O Y O Y O", "tags": "010000111110011101010010010000100010011011011011111011111011000100110000112111222221222122211122112221212111111212222112121212211211222112112121111111111111111111", "positions_angstrom": [[1.488, 1.186, 7.277], [3.474, 1.245, 10.49], [5.208, 3.607, 6.621], [2.001, 6.512, 8.842], [0.108, 1.765, 7.971], [2.524, 10.424, 7.051], [3.448, 2.936, 12.571], [8.911, 8.834, 14.681], [8.968, 2.685, 11.234], [0.213, 0.823, 12.012], [0.644, 0.502, 18.729], [10.142, 4.735, 8.271], [2.964, 9.984, 8.57], [7.522, 7.762, 10.842], [5.596, 1.289, 11.936], [7.834, 7.78, 14.156], [0.076, 7.246, 5.477], [1.419, 6.035, 15.845], [6.92, 10.474, 6.489], [4.873, 9.649, 10.55], [5.449, 0.636, 6.823], [6.545, 5.991, 6.762], [2.113, 3.853, 12.766], [3.738, 6.014, 6.486], [5.057, 3.62, 8.237], [6.751, 3.955, 10.255], [7.717, 6.801, 6.006], [5.443, 2.107, 6.144], [2.614, 6.814, 5.653], [1.752, 9.341, 6.119], [2.468, 6.936, 10.309], [5.653, 4.68, 9.3], [9.348, 0.839, 7.462], [1.266, 7.563, 7.846], [7.492, 10.339, 11.091], [9.539, 5.99, 7.451], [3.376, 6.123, 8.071], [3.026, 1.481, 15.616], [8.277, 4.142, 10.819], [9.103, 8.836, 6.592], [0.134, 9.673, 12.108], [3.626, 0.477, 13.246], [10.342, 3.314, 7.491], [9.882, 8.198, 15.771], [0.004, 2.146, 11.114], [9.23, 7.217, 6.406], [4.002, 0.471, 14.906], [5.99, 10.191, 11.635], [4.417, 5.014, 10.288], [9.172, 4.573, 9.544], [3.985, 1.541, 12.019], [4.172, 0.146, 9.448], [3.537, 6.035, 11.165], [0.958, 3.282, 11.784], [1.533, 3.919, 14.309], [3.829, 4.821, 15.224], [2.291, 4.695, 15.632], [7.96, 9.428, 8.686], [3.847, 9.385, 15.152], [0.318, 1.788, 9.572], [6.523, 4.466, 6.195], [3.907, 4.44, 6.058], [3.986, 0.092, 6.303], [8.222, 9.078, 10.286], [1.427, 7.761, 6.229], [8.323, 10.082, 7.26], [9.8, 9.174, 10.781], [4.573, 7.014, 11.862], [5.176, 6.732, 6.296], [1.083, 5.178, 8.882], [6.45, 5.825, 8.413], [5.37, 0.556, 8.443], [7.396, 1.228, 20.109], [0.77, 3.386, 19.633], [7.498, 4.282, 22.7], [1.55, 9.006, 12.395], [5.578, 5.665, 15.87], [9.777, 7.773, 19.004], [7.499, 8.063, 24.079], [0.503, 6.816, 22.498], [3.999, 4.288, 22.71], [5.749, 5.398, 22.984], [3.997, 8.066, 24.085], [7.504, 5.32, 19.046], [5.749, 0.154, 22.992], [0.499, 4.287, 22.71], [9.248, 1.517, 24.472], [9.618, 5.563, 20.791], [2.248, 1.522, 24.479], [3.998, 2.818, 24.103], [5.749, 1.519, 24.47], [0.564, 6.988, 20.414], [9.383, 4.56, 19.092], [2.285, 3.845, 17.053], [2.249, 9.214, 24.516], [2.248, 3.966, 24.523], [3.993, 5.758, 18.837], [8.2, 5.044, 12.132], [9.245, 3.962, 24.521], [0.501, 9.541, 22.7], [3.991, 1.569, 22.517], [8.008, 9.989, 15.462], [2.247, 6.772, 24.463], [5.538, 8.132, 19.737], [7.497, 1.564, 22.514], [8.849, 2.646, 19.584], [7.053, 4.948, 14.828], [5.472, 5.552, 20.908], [7.732, 10.309, 18.439], [5.763, 4.362, 19.335], [3.767, 0.532, 18.601], [3.987, 6.817, 22.499], [0.369, 7.19, 17.157], [0.5, 8.064, 24.084], [5.751, 9.21, 24.511], [2.249, 0.16, 22.997], [7.499, 9.537, 22.693], [2.287, 8.236, 20.235], [9.167, 0.398, 20.875], [3.997, 9.541, 22.7], [2.206, 9.839, 18.954], [0.498, 2.817, 24.104], [4.231, 1.472, 20.425], [9.25, 6.767, 24.452], [0.228, 1.573, 20.319], [9.249, 5.398, 22.984], [2.248, 5.404, 22.988], [4.128, 7.028, 20.405], [5.737, 0.23, 20.834], [5.752, 3.964, 24.522], [5.982, 2.757, 20.556], [2.253, 0.639, 20.804], [5.747, 6.77, 24.45], [0.5, 1.569, 22.517], [7.498, 2.815, 24.1], [2.22, 5.629, 20.854], [3.788, 3.125, 19.311], [9.247, 9.207, 24.509], [5.483, 4.222, 17.284], [7.371, 0.996, 16.861], [9.25, 0.154, 22.993], [0.865, 5.866, 18.709], [7.497, 6.81, 22.496], [2.352, 4.538, 19.054], [7.893, 1.545, 13.395], [5.135, 7.068, 14.401], [6.038, 8.768, 15.3], [0.527, 0.539, 15.928], [6.385, 7.307, 16.901], [8.973, 4.361, 15.38], [7.402, 7.82, 18.823], [9.455, 5.313, 17.148], [1.695, 8.615, 17.481], [8.6, 2.362, 16.127], [6.775, 6.71, 12.586], [5.788, 9.309, 12.962], [6.28, 1.925, 18.208], [2.588, 5.321, 12.284], [4.224, 2.386, 17.187], [5.539, 0.805, 15.574], [3.558, 8.499, 13.12], [9.695, 9.562, 13.469]]}, "structure_after_r2SCAN": {"cell_angstrom": [10.5, 10.5, 30.0], "elements": "O O Si Si Si Si O Si O O O Si O O O O O O O O Si Si Si Si O O O O O O O Si O O O O O O Si O Si O O O Si Si Si Si O O Si Si Si O O O Si O O O O O O Si Si Si O O O O O O Hf O O O Hf O Hf O O Hf Hf O Hf O O O O Hf O Hf Hf O O O O O O O O O O O O O O O O Hf O O Hf Hf O Hf O O O O Hf Hf Hf O Hf Hf Hf Hf O O O O O O Hf O O O O Hf Hf O O Hf Rb O Y Rb O Y Y O O O Y O O O Y O Y O", "tags": "010000111110011101010010010000100010011011011011111011111011000100110000112111222221222122211122112221212111111212222112121212211211222112112121111111111111111111", "positions_angstrom": [[1.488, 1.186, 7.277], [3.46, 1.302, 10.4], [5.208, 3.607, 6.621], [2.001, 6.512, 8.842], [0.108, 1.765, 7.971], [2.524, 10.424, 7.051], [3.452, 3.038, 12.476], [8.799, 9.01, 14.558], [8.984, 2.72, 11.204], [0.278, 0.911, 12.004], [0.578, 0.725, 18.456], [10.142, 4.735, 8.271], [2.964, 9.984, 8.57], [7.586, 7.782, 10.86], [5.566, 1.37, 11.833], [7.76, 7.886, 14.119], [0.076, 7.246, 5.477], [1.377, 6.234, 15.608], [6.92, 10.474, 6.489], [4.844, 9.664, 10.556], [5.449, 0.636, 6.823], [6.545, 5.991, 6.762], [2.106, 3.943, 12.666], [3.738, 6.014, 6.486], [5.057, 3.62, 8.237], [6.76, 4.023, 10.299], [7.717, 6.801, 6.006], [5.443, 2.107, 6.144], [2.614, 6.814, 5.653], [1.752, 9.341, 6.119], [2.488, 7.0, 10.275], [5.653, 4.68, 9.3], [9.348, 0.839, 7.462], [1.266, 7.563, 7.846], [7.461, 10.377, 11.044], [9.539, 5.99, 7.451], [3.376, 6.123, 8.071], [2.917, 1.659, 15.417], [8.304, 4.19, 10.836], [9.103, 8.836, 6.592], [0.104, 9.766, 12.056], [3.56, 0.564, 13.108], [10.342, 3.314, 7.491], [9.847, 8.463, 15.612], [0.023, 2.2, 11.082], [9.23, 7.217, 6.406], [3.899, 0.618, 14.77], [5.967, 10.263, 11.607], [4.41, 5.034, 10.268], [9.168, 4.616, 9.544], [3.957, 1.631, 11.919], [4.172, 0.146, 9.448], [3.564, 6.1, 11.124], [0.979, 3.376, 11.655], [1.457, 4.023, 14.172], [3.744, 4.95, 15.045], [2.201, 4.86, 15.449], [7.96, 9.428, 8.686], [3.75, 9.544, 15.057], [0.319, 1.787, 9.558], [6.523, 4.466, 6.195], [3.907, 4.44, 6.058], [3.986, 0.092, 6.303], [8.229, 9.115, 10.282], [1.427, 7.761, 6.229], [8.323, 10.082, 7.26], [9.814, 9.3, 10.697], [4.598, 7.084, 11.802], [5.176, 6.732, 6.296], [1.083, 5.178, 8.882], [6.45, 5.825, 8.413], [5.37, 0.556, 8.443], [7.337, 1.47, 19.884], [0.702, 3.609, 19.427], [7.423, 4.531, 22.438], [1.476, 9.043, 12.388], [5.46, 5.854, 15.726], [9.716, 7.98, 18.737], [7.424, 8.312, 23.817], [0.429, 7.065, 22.236], [3.924, 4.537, 22.448], [5.674, 5.648, 22.721], [3.922, 8.315, 23.823], [7.445, 5.532, 18.813], [5.674, 0.404, 22.73], [0.424, 4.536, 22.447], [9.173, 1.766, 24.21], [9.539, 5.789, 20.528], [2.173, 1.771, 24.217], [3.923, 3.067, 23.841], [5.674, 1.768, 24.208], [0.486, 7.21, 20.165], [9.323, 4.778, 18.822], [2.172, 4.025, 16.864], [2.174, 9.463, 24.254], [2.174, 4.216, 24.26], [3.904, 5.991, 18.558], [8.274, 5.057, 12.181], [9.17, 4.211, 24.259], [0.426, 9.79, 22.438], [3.916, 1.818, 22.254], [7.893, 10.172, 15.303], [2.172, 7.021, 24.201], [5.418, 8.386, 19.472], [7.422, 1.813, 22.252], [8.785, 2.86, 19.272], [6.888, 5.195, 14.572], [5.397, 5.81, 20.642], [7.656, 10.536, 18.225], [5.694, 4.578, 19.12], [3.688, 0.756, 18.345], [3.912, 7.066, 22.237], [0.34, 7.406, 16.927], [0.426, 8.313, 23.822], [5.676, 9.459, 24.249], [2.174, 0.409, 22.735], [7.424, 9.786, 22.431], [2.198, 8.46, 19.974], [9.102, 0.64, 20.622], [3.922, 9.79, 22.438], [2.135, 10.064, 18.696], [0.424, 3.066, 23.842], [4.168, 1.689, 20.173], [9.175, 7.016, 24.189], [0.172, 1.789, 20.059], [9.174, 5.647, 22.721], [2.173, 5.653, 22.726], [4.03, 7.262, 20.137], [5.673, 0.465, 20.577], [5.677, 4.213, 24.26], [5.914, 2.994, 20.335], [2.175, 0.856, 20.541], [5.672, 7.019, 24.188], [0.425, 1.818, 22.255], [7.424, 3.064, 23.838], [2.146, 5.866, 20.599], [3.724, 3.355, 19.09], [9.172, 9.456, 24.247], [5.428, 4.392, 17.08], [7.273, 1.219, 16.673], [9.175, 0.403, 22.73], [0.775, 6.061, 18.459], [7.422, 7.06, 22.234], [2.276, 4.754, 18.841], [7.788, 1.684, 13.296], [4.988, 7.27, 14.323], [5.931, 8.958, 15.238], [0.398, 0.82, 15.69], [6.306, 7.453, 16.762], [8.839, 4.585, 15.074], [7.322, 7.981, 18.656], [9.381, 5.487, 16.857], [1.681, 8.801, 17.241], [8.459, 2.602, 15.859], [6.743, 6.743, 12.597], [5.762, 9.429, 12.947], [6.17, 2.128, 18.001], [2.587, 5.414, 12.226], [4.128, 2.597, 16.967], [5.433, 0.983, 15.408], [3.508, 8.577, 13.056], [9.546, 9.705, 13.312]]}, "run_times": ["melt and quench of 2 cells with the learned potential PET-MAD, 64 runs (162 atoms): 2,376 to 4,956 s each on 4 vCPUs (AMD EPYC, Intel Xeon).", "r²SCAN relaxation, 126 runs (162 atoms): 130 to 880 s each on 16 vCPUs (AMD EPYC, Intel Xeon).", "HSE06 single point, 4 runs (162 atoms): 788 to 1,684 s each on 16 vCPUs (Intel Xeon)."]}